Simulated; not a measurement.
{"step": "Al(acac)(CH3)2* → Al(acac)(CH3)* + CH3*", "abbreviations": {"acac": "acetylacetonate, C5H7O2"}, "face": "Rh(111)", "about": "Part of a network of reactions for the thermal atomic layer deposition of Rh on itself. The slab was cut from the crystal at rev-vdW-DF2's lattice (a = 3.811 Å), and is 6.6 Å thick, with its lowest 50% of atoms held. In rev-vdW-DF2's tests of this slab with Cl, CO and an adatom, a finer k-mesh than the energies' moved an energy of adsorption by up to 0.01 eV (0.6%), a wider cell (where the site was the same) by 0.04 eV (2.1%), and more held layers by 0.06 eV (3.0%), where the percentages are of those energies' mean size. The clean slab has no moment in rev-vdW-DF2, but r²SCAN+rVV10 has a magnetic state that is 3 meV an atom lower, which isn't used.", "method": "Plane-wave PAW DFT in our DFT code. rev-vdW-DF2 made the structures and vibrations, from starts that learned potentials proposed, and r²SCAN+rVV10, optB88-vdW and RPBE are single points on those structures. optB88-vdW is close kin to rev-vdW-DF2, so their agreement shows little, and RPBE has no dispersion, so it binds large fragments too weakly. A star marks what is adsorbed. Each fragment is alone in its cell on a clean face, where a film that grows is crowded and rough. Energies are electronic, with no zero-point energy unless they say so. The slab is Rh100, with its lowest 50 atoms held, in a cell of 1.57 nm² by 25 Å, with a dipole correction. Its k-mesh is 2×2 shifted for structures and 3×3 for energies, which are extrapolated from a Gaussian smearing of 0.2 eV. Each energy had a search for lower electronic states. rev-vdW-DF2's also tested for a magnet, and the other methods have spin only where it found one. Wavenumbers are with the slab held still, so by the reduced mass the stretch of a bond to one of its atoms is too low, by up to about half where that atom is much the lighter. Reactants and products are each at their lowest found, and apart, from runs that aren't among those timed here. Free molecules and solids were relaxed in rev-vdW-DF2 too, in cells and meshes of their own, and each method has one cutoff for them and the slab. Atoms count as bonded within 1.22 times the sum of their covalent radii plus 0.1 Å, and hollows of different stacking aren't told apart.", "search": "The learned potential PET-MAD began 18 scans and 40 guesses with the bonds half made, and refined the lowest, which it also tried at 24 other places. Another learned potential climbed from 32 copies of the lowest tops. A second search began from a low pose of Al(acac)(CH3)2* that DFT had relaxed. DFT tried 3 of the lowest paths, and a lower one may exist. Moves between sites and conformers are taken to be faster than the step. One calculator jumped between all these structures, which is the likely cause of any warning on its trajectory's energy.", "known_errors": ["Against 15 barriers of small molecules on Ru, Rh, Ir and NiAl, derived from measurements (three are those of functionals that match molecular beams, one of them RPBE), the mean absolute error was 0.41 eV (46% of the mean size) in rev-vdW-DF2, 0.50 (55%) in r²SCAN+rVV10, 0.35 (39%) in optB88-vdW and 0.16 (18%) in RPBE. On average rev-vdW-DF2 put the 7 from the gas 0.56 eV (77%) too low, the 5 splittings on the surface 0.29 eV (31%) too low and the 3 recombinations 0.28 eV (22%) too high. In rev-vdW-DF2, 29 differences between them of over 0.2 eV (0.87 on average) were 58% off, and 86% had the right sign. So rev-vdW-DF2 missed our pass mark (0.2 eV and 25%, with differences under 50% off and 85% right in sign). RPBE met it. Trends between faces are barely tested. No measured case had a halogen, a precursor or a large ligand, or was on Mo or a silicide.", "In all 26 whole reactions that were checked against tabulated enthalpies (of metal halides, carbonyls and RuO₄), all four methods put the way from the gaseous precursor to the film too far uphill, by a mean 1.6 to 1.9 eV a molecule (47% to 57% of the mean size). Their spread doesn't show this error, and how it's shared among the steps is unknown.", "A random 162 steps were searched again on PET-MAD alone, about three times as hard and from another seed. In rev-vdW-DF2 its top was over 0.1 eV lower (about 14% of a typical barrier) in 24, and that much higher in 11. Only 10 of the lower ones were converged saddles that lead to the products, and those were at most 0.5 eV lower.", "As a test of the program alone, VASP made r²SCAN+rVV10 single points on the same structures for 1099 steps of smaller fragments without spin. Its barriers differed from our DFT code's by a mean 0.004 eV (0.6% of their mean size), and by at most 0.03."], "outcome": "The top is a saddle that was converged on DFT's forces, with a negative curvature along its mode. DFT relaxations from its two sides gave the structures before and after it. Those could stop at 0.05 eV/Å, so either may be a shelf and no true minimum. The Al–C distance is already 2.69 Å in the minimum before this saddle, as such a bond is stretched in the reactant too.", "top_above_the_reactants_eV": {"rev-vdW-DF2": 0.02, "r²SCAN+rVV10": 0.01, "optB88-vdW": 0.03, "RPBE": 0.03, "range": "0.02 eV, of values near zero (0.02 eV without RPBE)"}, "top_above_the_free_molecule_eV": {"rev-vdW-DF2": -2.17, "r²SCAN+rVV10": -2.79, "optB88-vdW": -2.04, "RPBE": 0.57, "range": "3.36 eV, 178% of their mean size (0.75 eV without RPBE)", "signs": "differ, but only by RPBE's"}, "reaction_energy_eV": {"rev-vdW-DF2": -0.4, "r²SCAN+rVV10": -0.44, "optB88-vdW": -0.35, "RPBE": -0.39, "range": "0.09 eV, 23% of their mean size (0.09 eV without RPBE)", "signs": "agree"}, "rates": {"about": "By transition-state theory, at kT/h over the highest in free energy of the top and the two sides, with no tunnelling, diffusion or count of equivalent paths. Where two fragments meet, a constant is per site, and is to be multiplied by both coverages. The adsorbate's atoms vibrate harmonically on a rigid slab, with imaginary modes and those under 50 cm⁻¹ raised to that, which understates the entropy of what is loosely bound.", "°C": [200, 300, 400], "forward": {"rev-vdW-DF2_zero_point_change_to_the_top_eV": -0.03, "rev-vdW-DF2_prefactor_over_the_top_at_300_°C_per_s": "4.8e+12", "log10_rate_constant_per_s": {"rev-vdW-DF2": [12.7, 12.8, 12.8], "r²SCAN+rVV10": [12.8, 12.8, 12.8], "optB88-vdW": [12.6, 12.6, 12.7], "RPBE": [12.6, 12.6, 12.7], "range": [0.2, 0.2, 0.1], "range_without_RPBE": [0.2, 0.2, 0.1]}}, "backward": {"rev-vdW-DF2_zero_point_change_to_the_top_eV": 0.02, "rev-vdW-DF2_prefactor_over_the_top_at_300_°C_per_s": "2.9e+12", "log10_rate_constant_per_s": {"rev-vdW-DF2": [7.8, 8.6, 9.2], "r²SCAN+rVV10": [7.5, 8.4, 9.0], "optB88-vdW": [8.2, 8.9, 9.5], "RPBE": [7.7, 8.6, 9.1], "range": [0.7, 0.5, 0.5], "range_without_RPBE": [0.7, 0.5, 0.5]}}, "from_the_gas": {"about": "Of an ideal gas that is trapped at every collision, and then either leaves or takes this step, on 15 sites a nm².", "collisions_per_site_and_s_at_10_Pa": [6500.0, 5900.0, 5400.0], "log10_chance_per_collision": {"rev-vdW-DF2": [0.0, 0.0, 0.0], "r²SCAN+rVV10": [0.0, 0.0, 0.0], "optB88-vdW": [0.0, 0.0, 0.0], "RPBE": [-13.8, -12.8, -12.1], "range": [13.8, 12.8, 12.1], "range_without_RPBE": [0.0, 0.0, 0.0]}}}, "in_rev-vdW-DF2": {"apart": {"Al(acac)(CH3)2*": "Al to 3 Rh; C to 2 Rh; H to 1 Rh; C to 1 Rh (×3); O to 1 Rh (×2)", "Al(acac)(CH3)*": "Al to 3 Rh; C to 1 Rh (×3); O to 1 Rh (×2)", "CH3*": "C to 3 Rh"}, "along_the_path": {"before": {"eV_against_the_top_on_the_structures_mesh": -0.02, "parting_Al1–C6_Å": 2.69, "bonded": "Al to 3 Rh; C to 2 Rh; H to 1 Rh; C to 1 Rh (×3); O to 1 Rh (×2)"}, "top": {"eV_against_the_top_on_the_structures_mesh": 0.0, "parting_Al1–C6_Å": 2.85, "bonded": "Al to 3 Rh; C to 2 Rh; H to 1 Rh; C to 1 Rh (×3); O to 1 Rh (×2)"}, "after": {"eV_against_the_top_on_the_structures_mesh": -0.19, "parting_Al1–C6_Å": 2.99, "bonded": "Al to 3 Rh; C to 2 Rh; H to 1 Rh; C to 1 Rh (×3); O to 1 Rh (×2)"}}, "at_the_top": {"bonds_to_the_slab_Å": {"Al1–Rh(s)": [2.58, 2.6, 3.11], "C6–Rh(s)": [2.15, 2.29], "H7–Rh(s)": [1.84], "C14–Rh(s)": [2.15], "O15–Rh(s)": [2.18], "C16–Rh(s)": [2.18], "C18–Rh(s)": [2.22], "O23–Rh(s)": [2.31]}, "own_bonds_Å": {"Al1–C2": 1.96, "C6–H7": 1.17, "C10–C14": 1.51, "Al1–O15": 1.85, "C14–O15": 1.4, "C14–C16": 1.47, "C16–C18": 1.44, "C18–C19": 1.51, "Al1–O23": 1.86, "C18–O23": 1.38}, "bader_charge_e": 0.02, "bader_charges_e": {"Al1": 2.3, "C2": -0.7, "C6": -0.28, "C10": 0.03, "C14": 0.45, "O15": -1.2, "C16": -0.09, "C18": 0.5, "C19": 0.03, "O23": -1.24}, "work_function_eV": {"clean": 5.42, "with_it": 4.65}, "d_band_centre_of_the_bonded_atoms_when_clean_eV": -1.77, "largest_move_of_a_slab_atom_Å": 0.22, "wavenumbers_cm-1": "114i 61 78 94 102 109 136 162 182 197 227 239 244 246 255 275 289 299 337 381 382 393 460 480 546 572 625 638 650 661 679 781 812 833 868 937 988 991 999 1056 1156 1161 1176 1189 1241 1338 1342 1349 1388 1392 1400 1408 1410 1418 1421 1476 2204 2780 2867 2901 2921 2932 2933 2986 3001 3019 3021 3025 3036", "structure_Å": "Al1 0.00 0.00 2.26; C2 0.63 0.77 3.95; H3 0.65 0.01 4.76; H4 1.64 1.21 3.88; H5 -0.06 1.56 4.26; C6 2.70 -0.79 1.82; H7 3.13 -1.88 1.83; H8 3.58 -0.16 2.12; H9 2.10 -0.88 2.74; C10 -3.91 0.65 3.07; H11 -3.50 0.57 4.09; H12 -4.00 1.72 2.81; H13 -4.91 0.20 3.05; C14 -2.98 -0.05 2.10; O15 -1.74 0.59 2.04; C16 -2.89 -1.51 2.19; H17 -3.80 -2.00 2.57; C18 -1.70 -2.32 2.25; C19 -1.76 -3.67 2.91; H20 -1.49 -3.56 3.98; H21 -1.02 -4.36 2.46; H22 -2.76 -4.12 2.84; O23 -0.42 -1.81 2.26; Rh(s) 0.19 -2.19 0.06; Rh(s) -1.15 0.24 -0.03; Rh(s) 1.60 0.13 0.22; Rh(s) 2.93 -2.20 0.03; Rh(s) -3.80 0.15 0.13; Rh(s) -2.48 -2.23 0.18"}}, "notes": ["Whatever has over nine atoms other than H is in a wider cell than the rest. Each energy is taken against its own cell's clean slab.", "In RPBE the reactant lies above the free molecule at this structure, so that method's rates here mean little.", "No barrier was sought between the gas and its adsorbed state."], "doubts": ["Some of these results are doubtful; see the notes after them."], "notes_on_the_results": {"doubts": ["Al(acac)(CH3)2* is 0.26 eV higher in rev-vdW-DF2 in the lowest pose found with no bond past the usual limit."]}, "run_times": ["a search for a fragment's poses with the learned potential PET-MAD (123 atoms): 1,326 s on 16 vCPUs (Intel Xeon).", "a search for a step's saddles with the learned potential PET-MAD, 2 runs (123 atoms): 2,283 to 3,555 s each on 16 vCPUs (Intel Xeon).", "rev-vdW-DF2 search for a saddle and its ends in our DFT code, with the learned potential PET-MAD choosing the steps, 2 runs (123 atoms): 1,546 to 2,053 s each on 16 vCPUs (AMD EPYC, Intel Xeon).", "rev-vdW-DF2 relaxation of a slab in our DFT code (100 atoms): 59 s on 16 vCPUs (AMD EPYC).", "rev-vdW-DF2 single point on a slab in our DFT code, with a search for lower electronic states, 2 runs (100 atoms): 37 to 712 s each on 16 vCPUs (AMD EPYC).", "r²SCAN+rVV10 single point on a slab in our DFT code, with a search for lower electronic states, 2 runs (100 to 123 atoms): 352 to 410 s each on 16 vCPUs (AMD EPYC).", "optB88-vdW single point on a slab in our DFT code, with a search for lower electronic states, 2 runs (100 to 123 atoms): 75 to 189 s each on 16 vCPUs (AMD EPYC, Intel Xeon).", "RPBE single point on a slab in our DFT code, with a search for lower electronic states, 2 runs (100 to 123 atoms): 57 to 202 s each on 16 vCPUs (AMD EPYC, Intel Xeon).", "searches for saddles and their ends with a learned potential, and not DFT (123 atoms): 48 s on one shared H100.", "a run of our DFT code that needed more memory (123 atoms): 992 s on 16 vCPUs (Intel Xeon).", "rev-vdW-DF2 single point on a slab in our DFT code, with a search for lower electronic states (123 atoms): 870 s on 32 vCPUs (Intel Xeon).", "rev-vdW-DF2 force constants of an adsorbate by finite differences in our DFT code, 4 runs (123 atoms): 1,456 to 2,466 s each on 16 vCPUs (AMD EPYC, Intel Xeon)."]}